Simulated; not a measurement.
{"formula": "Sr2Rh5Cu12", "space_group": "R-3m", "property": "orbital make-up of the electronic states", "method": {"name": "r²SCAN, with Löwdin's projections of the states", "program": "our DFT code", "known_error": "In our tests on 61 crystals, our DFT code and VASP agreed within 0.05 eV on a centre and 1 point on a share nine times in ten, but another choice of orbitals often changes a share by 10 to 60% of itself, and typically moves a centre by 0.1 eV, or by 0.3 for an early metal's d and 0.7 for a metal's p."}, "notes": ["Our DFT code projects the states on free atoms' orbitals, made orthogonal by Löwdin's method, and our own script averages over energy, so counts and shares are approximate.", "A shell's centre is the mean energy of the middle 80% of its filled states, over all its element's atoms, and its marks are the means around their 10% and 90% points. Its count includes its share of the bonds, so a formally empty shell has one too.", "Energies are from the Fermi level, and states are counted down to −12 eV. A shell may have gaps between its marks, so its centre is a mean and needn't be a level. Weight in a distant band can pull a mark far out, and the centre too.", "Densities of states are of both spins, and are converged to about 5%, except beside narrow peaks and in dips. Those at the Fermi level are averaged over about 0.1 eV, so beside a steep edge they take in its tail.", "The rest of the states lies in shells that aren't named, such as most elements' outer s, or in no orbital, as between the atoms. Most metals' empty p shells aren't projected on, so their neighbours' counts and shares take in part of that weight.", "The empty d shell of Sr is projected on for the shares, and not for the counts.", "The d shell of Sr is wide enough to take in part of the neighbours' states, so its weight at the Fermi level can be too high."], "caution": "The crystal's structure or ground state is in some doubt; see the notes after the results.", "structure": {"cell": {"a": 8.722, "c": 12.819}, "sites": [["Sr", "6c", 0, 0, 0.3405], ["Rh", "6c", 0, 0, 0.0978], ["Rh", "9d", 0.5, 0, 0.5], ["Cu", "18f", 0.289, 0, 0], ["Cu", "18h", 0.1658, 0.8342, 0.1749]], "relaxed_in": "r²SCAN", "starting_structure": "a calculated one from the Alexandria database"}, "values": {"filled_shells": {"Rh 4d": {"electrons_per_atom": 8.5, "centre_eV": -2.57, "lower_mark_eV": -4.9, "upper_mark_eV": -0.6}, "Cu 3d": {"electrons_per_atom": 9.8, "centre_eV": -2.74, "lower_mark_eV": -4.0, "upper_mark_eV": -1.5}}, "states_at_the_fermi_level_per_eV_per_atom": 0.48, "mean_states_per_eV_per_atom_in_ranges_from_the_fermi_level": {"−1.5 to 0 eV": 1.06, "−0.3 to 0 eV": 0.54, "0 to 0.3 eV": 0.49, "0 to 1.5 eV": 0.4}, "shares_at_the_fermi_level_percent": {"Rh 4d": 56, "Cu 3d": 16, "Sr 4d": 5, "the rest": 22}, "states_at_the_fermi_level_per_eV_per_atom_of_its_element": {"Sr 4d": 0.23, "Rh 4d": 1.02, "Cu 3d": 0.12}}, "ground_state": {"method": "r²SCAN", "program": "our DFT code", "energy_above_hull_meV_per_atom": 26, "magnetic_order": "ferromagnetic", "kind_of_order_is_decided_in_this_method": false}, "notes_on_the_results": {"notes": ["Within 1.5 eV of the Fermi level the density of states, per eV and atom and averaged over about 0.1 eV, is highest (1.61) at −1.15 eV. Within 1.5 eV of the Fermi level it is lowest (0.26) at +1.25 eV.", "The remaining notes are on the crystal's structure and ground state.", "The magnetic order is undecided, since the lowest states are too close to rank with confidence. DFT often gives a metal weak moments that the real one lacks, so this one's may not be real."]}, "run_times": {"this_property": ["Our DFT code, r²SCAN single point with density of states, 2 runs (19 atoms, 6×6×6 k-mesh, 10×10×10 k-mesh for the density of states, spin-polarised): 2.9 to 3.1 min each on 16 vCPUs (Intel Xeon).", "Of these, the runs added for the analysis of the shells (methods run: r²SCAN) used 50 vCPU-minutes.", "Of these, the runs added for the analysis of the Fermi level (methods run: r²SCAN) used 47 vCPU-minutes.", "A calculation may also rest on runs that weren't added for it."]}}